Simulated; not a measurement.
{"formula": "BaYCuTe2Se", "space_group": "Cmcm", "property": "point defect", "of": {"defect": "Te vacancy"}, "method": {"name": "DD-RSH-CAM supercell at one k-point, with the atoms held where r²SCAN+rVV10 left them after a search in PBEsol, and corrected for its size", "program": "VASP 6.6.1, with our DFT code for the band gap and the permittivities, our DFT code for the step to the valence-band top, and pydefect 0.10.1 for the correction", "known_error": "Seven anion vacancies' levels were 0.2 eV from measured ones on average. Any check of this hybrid's levels against measurement, here or in the notes, used r²SCAN's step from the supercell's highest filled level to the valence-band top. None was repeated with the hybrid's own step, which is used here. That step is calculated in our DFT code, and is taken to be the same in VASP."}, "notes": ["Charges from +2 to 0 were calculated, in a supercell of 48 atoms whose images lie 9.8 Å apart. There, at one mean-value k-point, away from Γ, VASP relaxed six defect structures with PBEsol, and then, with r²SCAN+rVV10, the best at each charge that the defect held. A relaxation stops, often at its first step in the second functional, once it is predicted to gain under 4 meV more in the first or 8 meV in the second, and that gain is counted. One that runs out of steps may have up to 50 meV left. The size correction (after Kumagai and Oba) uses a static permittivity of 13.5 to 15.3 by axis.", "The remaining notes are on the crystal's structure and ground state.", "r²SCAN+rVV10 puts Cu's and Ag's filled d levels too high, so such a compound's gap is typically 0.6 to 1.1 eV too narrow, and can close.", "With spin–orbit coupling a gap in r²SCAN+rVV10 is usually too narrow, so it needn't be nearer the real one than the gap without."], "caution": "Some of these results are doubtful; see the notes after them.", "structure": {"cell": {"a": 4.327, "b": 14.663, "c": 10.849}, "sites": [["Ba", "4c", 0, 0.2693, 0.25], ["Y", "4a", 0, 0, 0], ["Cu", "4c", 0, 0.5293, 0.25], ["Te", "8f", 0, 0.3595, 0.5609], ["Se", "4c", 0, 0.9383, 0.25]], "relaxed_in": "r²SCAN+rVV10", "starting_structure": "a calculated one from the Open Quantum Materials Database"}, "values": {"host_band_gap_eV": 1.5, "stable_charges": [2, 1, 0], "further_charges_may_be_stable": true, "transition_levels": [{"charges": "+2/+1", "above_valence_band_eV": 0.98, "below_conduction_band_eV": 0.52}, {"charges": "+1/0", "above_valence_band_eV": 1.19, "below_conduction_band_eV": 0.31}]}, "ground_state": {"method": "r²SCAN+rVV10", "program": "our DFT code", "energy_above_hull_meV_per_atom": 0, "magnetic_order": "none"}, "notes_on_the_results": {"notes": ["VASP then ran DD-RSH-CAM on three of the defect's structures and on the perfect cell, with the atoms held. Those are the states that were stable in r²SCAN or might become so, and the hybrid hasn't tested any other charge. The valence-band top is the perfect cell's highest level, moved by DD-RSH-CAM's own step from its k-point to the true top, and the gap of 1.5 eV is DD-RSH-CAM's by our DFT code. These values leave out spin–orbit coupling, which narrows the ground state's gap by 0.14 eV. The step from the perfect cell's highest filled level to the valence-band top is 0.38 eV, by two DD-RSH-CAM runs in our DFT code on r²SCAN+rVV10's structures: the perfect supercell at its one k-point, and the crystal's own cell on a k-mesh. Having only one k-point shifts that level, usually downwards through the exact exchange, and counting the step from it cancels that error. DD-RSH-CAM's share of exact exchange falls from 100% at short range to 13% at long range, which is the inverse of the crystal's electronic permittivity, and is half way between at 0.4 Å. In our tests DD-RSH-CAM gives Cu₂O its measured gap, but makes those of CuCl, CuBr and CuI 0.5 to 0.8 eV too wide.", "As the Fermi level rises through the gap, the defect's charge goes from +2 to +1, then 0. (+2/+1) lies 0.98 eV above the valence-band top and 0.52 eV below the conduction-band bottom. (+1/0) lies 1.19 eV above the valence-band top and 0.31 eV below the conduction-band bottom. No negative state was found to be stable in the gap.", "Counting from the valence-band top, the study from r²SCAN+rVV10's energies, in HSE06's gap of 1.3 eV, has (+2/+1) at 0.76 eV; (+1/0) at 0.83 eV. That puts (+2/+1) 0.51 eV and (+1/0) 0.44 eV below HSE06's conduction-band bottom.", "At a charge of +2, its nearest Cu (at first 2.62 Å away) moves about 0.7 Å outwards, and its 2 nearest Y (at first 3.06 Å away) move about 0.3 Å outwards. At a charge of +1, with one unpaired electron and 54% of the atoms' spin on two Y, its nearest Cu (at first 2.62 Å away) moves about 0.05 Å outwards, and its 2 nearest Y (at first 3.06 Å away) move about 0.1 Å outwards. At a charge of 0, its nearest Cu (at first 2.62 Å away) moves about 0.75 Å inwards, and its 2 nearest Y (at first 3.06 Å away) move about 0.05 Å inwards.", "No run was made at a negative charge, since the search stops where PBEsol shows no level of the defect's own for more electrons, so such a state isn't ruled out.", "The charge +1 is stable by only 0.10 eV, which is within this method's error, so it may not be stable at all."]}, "run_times": {"this_property": ["Our DFT code, r²SCAN DFPT permittivity and Born charges with their ground state (12 atoms, 80 k-points, 240-point k-mesh for the density and further k-points of its own for the field's response): 2.0 min on 16 vCPUs (AMD EPYC).", "Our DFT code, RPA@r²SCAN dielectric matrix at one q-point with its ground state (12 atoms, 3 k-points, 1,436 empty bands, 150 eV screening cutoff): 53 s on 16 vCPUs (Intel Xeon).", "Our DFT code, DD-RSH-CAM single point (12 atoms, 60 k-points): 2.2 min on 16 vCPUs (Intel Xeon).", "Our DFT code, DD-RSH-CAM's screened stand-in single point with band energies (12 atoms, 60 k-points, bands at 2 k-points): 6.1 min on 16 vCPUs (Intel Xeon).", "Our DFT code, r²SCAN single point, 2 runs (12 atoms): 13 s (48 k-points) and 18 s (120 k-points) on 4 vCPUs (AMD EPYC).", "Our DFT code, r²SCAN single point with band energies (12 atoms, 80 k-points, bands at 71 k-points): 13 s on 16 vCPUs (AMD EPYC).", "Our DFT code, r²SCAN single point with band energies (12 atoms, 80 k-points, bands at 15 k-points): 19 s on 4 vCPUs (AMD EPYC).", "Our DFT code, HSE06 single point with band energies (12 atoms, 60 k-points, bands at 2 k-points): 3.5 min on 16 vCPUs (Intel Xeon).", "Our DFT code, HSE06 single point (12 atoms, 60 k-points): 2.0 min on 16 vCPUs (Intel Xeon).", "Our DFT code, r²SCAN single point with band energies (12 atoms, 81 k-points, bands at 4 k-points): 17 s on 4 vCPUs (Intel Xeon).", "Our DFT code, r²SCAN DFPT Γ-point phonons, permittivity and Born charges with their ground state (12 atoms, 80 k-points, 240-point k-mesh for the density and further k-points of its own for the field's response): 2.9 min on 16 vCPUs (Intel Xeon).", "pydefect, finite-size charge corrections, 8 runs: 2 s each on 4 vCPUs, summing to 16 s.", "Our DFT code, DD-RSH-CAM single point of the perfect supercell for the step to the valence-band top (48 atoms, 1 k-point): 39 s on 16 vCPUs (Intel Xeon).", "Our DFT code, DD-RSH-CAM single point with band edges for the step to the valence-band top (12 atoms, 72 k-points): 51 s on 16 vCPUs (Intel Xeon).", "Its runs, timed or not, include those on the perfect crystal, and the semilocal search for the defect's structures."]}}